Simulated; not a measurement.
{"formula": "Ti4CoNi", "space_group": "P4/mmm", "property": "magnetocrystalline anisotropy and orbital moments", "method": {"name": "r²SCAN with spin–orbit coupling, in the projected form, by second variation, summed by tetrahedra", "program": "dft", "known_error": "On 20 ferromagnetic metals in our tests, given their measured structures and orders, it had the measured easy direction for 16 and the anisotropy constant within a factor of two for 10, but another order can reverse its sign. r²SCAN has no unique form for spins that can tilt. On 60 random magnets with small cells, in the DFT code but with smearing, older PAW data and coarser k-meshes, the spin–orbit part in its multicollinear form, which we trust less, differed from the projected form's by a median of 21%, and had the other sign for 6. In the projected form, second variation came within 10% of self-consistent runs for 56 of the 58 of those that had both."}, "notes": ["The anisotropy is for 0 K, and includes the dipolar energy. We haven't tested the orbital moments against measurements.", "An element's sites are numbered as they come in the structure.", "The remaining notes are on the crystal's structure and ground state.", "r²SCAN puts the magnetic metals Cr, Fe and Co too low in energy beside many of their compounds, so one that has been made can seem unstable, most of all where that element is among its competing phases.", "r²SCAN can give a metal moments that are too large, or that the real one lacks, and can choose the wrong order."], "caution": "The crystal's structure or ground state is in some doubt; see the notes after the results.", "values": {"anisotropy_constant_MJ_per_m3": -0.043, "anisotropy_energy_meV_per_magnetic_atom": -0.023, "easy_plane_at_right_angles_to": "c", "direction_is_clear_of_the_k_point_error": true, "spin_magnetisation_T": 0.09, "orbital_moments_μB": {"spins along c": {"Ti2": -0.006, "Co": 0.04, "Ni": 0.004}, "spins along a": {"Ti2": -0.006, "Co": 0.041, "Ni": 0.005}}}, "structure": {"cell": {"a": 2.994, "c": 9.647}, "sites": [["Ti", "2g", 0, 0, 0.3425], ["Ti", "2h", 0.5, 0.5, 0.155], ["Co", "1a", 0, 0, 0], ["Ni", "1d", 0.5, 0.5, 0.5]], "relaxed_in": "r²SCAN", "starting_structure": "a calculated one from the Open Quantum Materials Database"}, "ground_state": {"method": "r²SCAN", "program": "dft", "energy_above_hull_meV_per_atom": 9, "magnetic_order": "ferromagnetic", "kind_of_order_is_decided_in_this_method": false}, "notes_on_the_results": {"notes": ["Spin–orbit coupling is added to the collinear state by second variation. In r²SCAN the spin moments within atomic spheres are Ti2 −0.16, Co 1.26, Ni 0.07 μB.", "The spins lie in the plane at right angles to c. Along c they cost 0.0232 meV per magnetic atom more, so K = −0.043 MJ/m³, to within about 0.001 from the k-points and how they are summed.", "In meV per magnetic atom, the energy along a less that along c is made of −0.0153 from spin–orbit coupling in second variation with smearing, −0.0009 from removing the smearing and −0.0070 from the dipolar fields between the atoms (without a sample's shape). Half the change in each element's spin–orbit energy is Ti −0.0032, Co −0.0107, Ni −0.0015. That splits what two elements cause together equally between them, and would add up to the first part if second order were exact.", "Orbital moments are means over a site's atoms, projected on orthogonalised (Löwdin) atomic orbitals, in second variation, and positive where parallel to the atom's spin.", "The anisotropy field 2|K|/M would be 1.20 T, but no field, magnetic hardness or energy product is given as a value where μ₀M is under 0.2 T.", "The dipolar part is summed over the spin density of the run without spin–orbit coupling. It leaves out each atom's field on itself, taking an atom to be all the points that lie nearest to it. With touching spheres as the atoms, it would be −0.0061 meV per magnetic atom, in place of −0.0070.", "In its projected form, r²SCAN sees the spin density only along the direction that is being tested, so a tilt of the spins away from that direction has no exchange field.", "The finest k-mesh has 3,888 points. The directions' energies are summed on it by tetrahedra, which have no smearing but converge more slowly with the k-mesh. The density, the spin and orbital moments and the elements' shares have a Gaussian smearing of 0.1 eV. The PAW data and the cutoff, of 561 eV, are the defaults of the DFT code.", "The remaining notes are on the crystal's structure and ground state.", "The magnetic order is undecided, since the lowest states are too close to rank with confidence."]}, "run_times": {"this_property": ["r²SCAN single point (6 atoms, 486 k-points, spin-polarised): 13 s on 4 vCPUs (Intel Xeon).", "NumPy and SciPy, dipolar sum over the spin density: 2 s on 4 vCPUs (Intel Xeon).", "r²SCAN single point with force-theorem magnetic anisotropy, continued from the converged state (6 atoms, 486 k-points, 3,888-point k-mesh for the non-self-consistent bands, spin-polarised): 91 s on 4 vCPUs (Intel Xeon).", "Together these used 7.1 vCPU-minutes."]}}